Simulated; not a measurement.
{"formula": "MgIn9Bi2", "space_group": "P4/mmm", "property": "plasma frequency and Fermi velocity", "method": {"name": "r²SCAN", "program": "The DFT code and BoltzTraP2 26.3.1", "known_error": "In our tests on 28 metals, its plasma frequencies missed the measured ones by 13% in the median and were mostly too high, most of all in the magnets Fe and FeSn, at 1.7 and 2.6 times the measured."}, "notes": ["BoltzTraP2 interpolated the bands from 1080 irreducible k-points. The sums over the Fermi surface are at 300 K, without spin–orbit coupling. The plasma frequency is Drude's, unscreened. All electrons are taken to have one mean free path λ, which isn't calculated. Correlations that make electrons heavier are left out."], "values": {"plasma_frequency_eV": 6.37, "rms_fermi_velocity_1e5_m_per_s": 9.44, "resistivity_times_mean_free_path_1e-16_ohm_m2": 12.3, "lowest_plasma_frequency_eV": 5.51, "highest_plasma_frequency_eV": 6.75, "resistivity_times_mean_free_path_along_best_axis_1e-16_ohm_m2": 11.2, "resistivity_times_mean_free_path_along_worst_axis_1e-16_ohm_m2": 15.4}, "structure": {"cell": {"a": 4.548, "c": 15.736}, "sites": [["Mg", "1a", 0, 0, 0], ["In", "1c", 0.5, 0.5, 0], ["In", "2e", 0, 0.5, 0.5], ["In", "2h", 0.5, 0.5, 0.3431], ["In", "4i", 0, 0.5, 0.1512], ["Bi", "2g", 0, 0, 0.3119]], "relaxed_in": "r²SCAN", "starting_structure": "a calculated one from the Alexandria database"}, "ground_state": {"method": "r²SCAN", "program": "dft", "energy_above_hull_meV_per_atom": 96, "magnetic_order": "none"}, "notes_on_the_results": {"notes": ["The plasma frequency is 6.75 eV in the ab plane and 5.51 along c, with a root mean square of 6.37. On their own k-mesh, these sums have 0.47 states per eV and atom at the Fermi level.", "The resistivity times λ is 11.2 × 10⁻¹⁶ Ω m² in the ab plane and 15.4 along c, with a harmonic mean of 12.3."]}, "run_times": {"this_property": ["r²SCAN single point with band energies, 9 runs (12 atoms, 144 k-points): from 9 s (bands at 40 k-points) to 50 s (bands at 1,080 k-points) on 16 vCPUs (AMD EPYC), summing to 4.5 min.", "BoltzTraP2, band interpolation and Boltzmann transport, 5 runs (12 atoms): from 9 s (10 bands, 40 irreducible k-points) to 19 s (10 bands, 1,080 irreducible k-points) on 4 vCPUs (Intel Xeon), summing to 69 s.", "Together these used 76 vCPU-minutes."]}}